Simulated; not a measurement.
{"fragment": "CH2NH", "formula": "CH3N", "face": "RuAl(110)", "about": "Part of a network of reactions for the thermal atomic layer deposition of RuAl on itself. The slab was cut from the crystal at rev-vdW-DF2's lattice (a = 2.993 Å), and is 6.3 Å thick, with its lowest 50% of atoms held and Al and Ru outermost. In rev-vdW-DF2 its surface energy is 42% above that of the lowest face that was tried, (100), at chemical potentials midway between those of the film's equilibria with its two neighbouring solids. In rev-vdW-DF2's tests of this slab with Cl, CO and an adatom, a finer k-mesh than the energies' moved an energy of adsorption by up to 0.007 eV (0.4%), a wider cell (where the site was the same) by 0.01 eV (0.6%), and more held layers by 0.05 eV (2.7%), where the percentages are of those energies' mean size. The clean slab has no moment in rev-vdW-DF2, but r²SCAN+rVV10 has a magnetic state that is 1 meV an atom lower, which isn't used.", "method": "Plane-wave PAW DFT. rev-vdW-DF2 made the structures and vibrations, from starts that learned potentials proposed, and r²SCAN+rVV10, optB88-vdW and RPBE are single points on those structures. optB88-vdW is close kin to rev-vdW-DF2, so their agreement shows little, and RPBE has no dispersion, so it binds large fragments too weakly. A star marks what is adsorbed. Each fragment is alone in its cell on a clean face, where a film that grows is crowded and rough. Energies are electronic, with no zero-point energy unless they say so. The slab is Al32Ru32, with its lowest 32 atoms held, in a cell of 1.01 nm² by 22.5 Å, with a dipole correction. Its k-mesh is 2×2 shifted for structures and 3×3 for energies, which are extrapolated from a Gaussian smearing of 0.2 eV. Each energy had a search for lower electronic states. rev-vdW-DF2's also tested for a magnet, and the other methods have spin only where it found one. Free molecules and solids were relaxed in rev-vdW-DF2 too, in cells and meshes of their own, and each method has one cutoff for them and the slab. Atoms count as bonded within 1.22 times the sum of their covalent radii plus 0.1 Å, and hollows of different stacking aren't told apart. Wavenumbers are with the slab held still, so by the reduced mass the stretch of a bond to one of its atoms is too low, by up to about half where that atom is much the lighter.", "search": "The learned potential PET-MAD relaxed 40 starts, which were made by docking it at random sites. It then tried 16 changes to the lowest. Another learned potential relaxed 96 more starts. DFT relaxed 5 of the proposed structures.", "known_errors": ["Against 9 binding energies of H, O and small molecules on Ru, Rh and Ir, derived from measurements, the mean absolute error was 0.33 eV (29% of the mean size) in rev-vdW-DF2, 0.49 (43%) in r²SCAN+rVV10, 0.33 (29%) in optB88-vdW and 0.29 (25%) in RPBE. In rev-vdW-DF2, all of them were too strong. RPBE's error is mostly that of NH₃ and two alkanes, which it binds too weakly or not at all. In rev-vdW-DF2, 7 differences between them of over 0.2 eV (0.61 on average) were 25% off, and 100% had the right sign. So rev-vdW-DF2 missed our pass mark (0.2 eV and 25%, with differences under 50% off and 85% right in sign). Trends between faces are barely tested. No measured case had a halogen, a precursor or a large ligand, or was on Mo or a compound.", "A random 75 early fragments were searched again, about three times as hard and from another seed. In rev-vdW-DF2 that found a state over 0.1 eV lower (3% of a mean formation energy) in 6 of them, by at most 0.8 eV. The larger ones among them had had about 50 to 65 starts on PET-MAD, where later ones have 112."], "adsorption_energy_eV": {"reaction": "CH2NH(g) → CH2NH*", "rev-vdW-DF2": -1.93, "r²SCAN+rVV10": -2.19, "optB88-vdW": -1.8, "RPBE": -1.04, "range": "1.15 eV, 66% of their mean size (0.39 eV without RPBE)", "signs": "agree"}, "formation_energy_eV": {"reaction": "CH4(g) + NH3(g) → CH2NH* + 2 H2(g)", "rev-vdW-DF2": 0.48, "r²SCAN+rVV10": 0.5, "optB88-vdW": 0.54, "RPBE": 1.41, "range": "0.93 eV, 127% of their mean size (0.06 eV without RPBE)", "signs": "agree"}, "desorption": {"about": "Whole, by detailed balance with an ideal gas, assuming that every collision sticks with no barrier, on 15 sites a nm². It may react sooner. The adsorbate's atoms vibrate harmonically on a rigid slab, with imaginary modes and those under 50 cm⁻¹ raised to that, which understates the entropy of what is loosely bound.", "°C": [200, 300, 400], "rev-vdW-DF2_zero_point_change_on_adsorbing_eV": 0.02, "free_energy_of_adsorption_at_10_Pa_eV": {"rev-vdW-DF2": [-0.63, -0.36, -0.09], "r²SCAN+rVV10": [-0.88, -0.61, -0.34], "optB88-vdW": [-0.5, -0.23, 0.04], "RPBE": [0.26, 0.53, 0.8]}, "log10_rate_constant_per_s": {"rev-vdW-DF2": [-2.5, 1.0, 3.5], "r²SCAN+rVV10": [-5.2, -1.2, 1.5], "optB88-vdW": [-1.2, 2.1, 4.4], "RPBE": [6.9, 8.8, 10.1], "range": [12.1, 10.0, 8.6], "range_without_RPBE": [4.0, 3.3, 2.9]}}, "in_rev-vdW-DF2": {"bonded": "C to 2 Ru; H to 1 Ru; N to 1 Al and 1 Ru", "bonds_to_the_slab_Å": {"C1–Ru(s)": [2.17, 2.21], "H2–Ru(s)": [1.81], "N4–Al(s)": [1.95], "N4–Ru(s)": [2.19]}, "own_bonds_Å": {"C1–H2": 1.21, "C1–H3": 1.1, "C1–N4": 1.4, "N4–H5": 1.02}, "bader_charge_e": -0.75, "bader_charges_e": {"C1": 0.12, "H2": -0.0, "H3": 0.06, "N4": -1.3, "H5": 0.38}, "work_function_eV": {"clean": 4.91, "with_it": 4.4}, "d_band_centre_of_the_bonded_atoms_when_clean_eV": -0.83, "largest_move_of_a_slab_atom_Å": 0.2, "wavenumbers_cm-1": "201 243 324 391 461 686 747 925 1091 1137 1271 1483 1849 2998 3377", "poses_and_their_eV_above_it_on_the_structures_mesh": [["C to 2 Ru; H to 1 Ru; N to 1 Al and 1 Ru", 0.0], ["C to 1 Ru; N to 1 Al and 1 Ru", 0.24], ["C to 1 Ru; N to 2 Ru", 0.25], ["C to 1 Ru; N to 1 Al and 1 Ru", 0.29]], "structure_Å": "C1 0.00 0.00 1.72; H2 -0.58 -1.06 1.80; H3 -0.39 0.59 2.56; N4 1.39 -0.14 1.64; H5 1.95 0.28 2.39; Ru(s) 0.70 1.27 0.11; Ru(s) -0.99 -1.04 0.03; Al(s) 1.81 -1.21 0.07"}, "run_times": ["a search for a fragment's poses with the learned potential PET-MAD (69 atoms): 146 s on 16 vCPUs (Intel Xeon).", "relaxations with a learned potential, and not DFT (69 atoms): 17 s on one shared H100.", "rev-vdW-DF2 relaxation of a slab, 6 runs (64 to 69 atoms): 22 to 289 s each on 16 vCPUs (AMD EPYC, Intel Xeon).", "rev-vdW-DF2 single point on a slab, with a search for lower electronic states, 3 runs (64 to 69 atoms): 40 to 597 s each on 16 vCPUs (Intel Xeon).", "r²SCAN+rVV10 single point on a slab, with a search for lower electronic states, 2 runs (64 to 69 atoms): 60 to 87 s each on 16 vCPUs (AMD EPYC).", "optB88-vdW single point on a slab, with a search for lower electronic states, 2 runs (64 to 69 atoms): 29 to 61 s each on 16 vCPUs (AMD EPYC, Intel Xeon).", "RPBE single point on a slab, with a search for lower electronic states, 2 runs (64 to 69 atoms): 22 to 40 s each on 16 vCPUs (Intel Xeon).", "rev-vdW-DF2 force constants of an adsorbate by finite differences in the DFT code (69 atoms): 320 s on 16 vCPUs (AMD EPYC)."]}